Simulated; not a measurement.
{"formula": "Y2Ir4GaGe3", "space_group": "P-4m2", "property": "electric field gradients and quadrupole couplings", "method": {"name": "r²SCAN", "program": "dft", "known_error": "These runs use's own PAW data, which differ from the ground state's."}, "notes": ["The gradients are for atoms at rest. Vzz is the tensor's principal value of largest size. A coupling is the size of eQVzz/h, for the isotope's tabulated quadrupole moment Q (Stone, IAEA, INDC(NDS)-0833, 2021). A site's number counts its element's sites in the structure's order.", "Spin–orbit coupling is left out, which can move the gradients at and beside Ir. In our tests it moved some heavy elements' by next to nothing, and Bi's in Bi₂Se₃ by over half."], "caution": "Some of these results are doubtful; see the notes after them.", "structure": {"cell": {"a": 4.162, "c": 10.229}, "sites": [["Y", "2g", 0, 0.5, 0.25], ["Ir", "1a", 0, 0, 0], ["Ir", "1b", 0.5, 0.5, 0], ["Ir", "2g", 0, 0.5, 0.6342], ["Ga", "1c", 0.5, 0.5, 0.5], ["Ge", "1d", 0, 0, 0.5], ["Ge", "2g", 0, 0.5, 0.8687]], "relaxed_in": "r²SCAN", "starting_structure": "a calculated one from the Alexandria database"}, "values": {"sites": {"Y": {"Vzz_1e21_V_per_m2": 3.05, "asymmetry": 0.2}, "Ir1": {"Vzz_1e21_V_per_m2": 10.6, "asymmetry": 0.0, "Vzz_axis": "along c", "isotope": "191Ir", "quadrupole_coupling_size_MHz": 209, "highest_NQR_line_MHz": 104}, "Ir2": {"Vzz_1e21_V_per_m2": 10.1, "asymmetry": 0.0, "Vzz_axis": "along c", "isotope": "191Ir", "quadrupole_coupling_size_MHz": 199, "highest_NQR_line_MHz": 99.7}, "Ir3": {"Vzz_1e21_V_per_m2": 9.97, "asymmetry": 0.13, "Vzz_axis": "at right angles to c", "isotope": "191Ir", "quadrupole_coupling_size_MHz": 197, "highest_NQR_line_MHz": 98.6}, "Ga": {"Vzz_1e21_V_per_m2": -2.63, "asymmetry": 0.0, "isotope": "69Ga", "quadrupole_coupling_size_MHz": 10.9, "highest_NQR_line_MHz": 5.43}, "Ge1": {"Vzz_1e21_V_per_m2": -2.42, "asymmetry": 0.0, "isotope": "73Ge", "quadrupole_coupling_size_MHz": 11.4, "highest_NQR_line_MHz": 1.91}, "Ge2": {"Vzz_1e21_V_per_m2": -6.07, "asymmetry": 0.04, "isotope": "73Ge", "quadrupole_coupling_size_MHz": 28.8, "highest_NQR_line_MHz": 4.79}}}, "ground_state": {"method": "r²SCAN", "program": "dft", "energy_above_hull_meV_per_atom": 29, "magnetic_order": "none"}, "notes_on_the_results": {"notes": ["By Löwdin's projections in the DFT code, Ir1's d orbitals hold 8.11 electrons, and dxy + dx²−y² − (dxz + dyz)/2 − dz² is −0.19, with z along the axis of Vzz; Ir2's d orbitals hold 8.10 electrons, and dxy + dx²−y² − (dxz + dyz)/2 − dz² is −0.16, with z along the axis of Vzz; Ir3's d orbitals hold 8.18 electrons, and dxy + dx²−y² − (dxz + dyz)/2 − dz² is −0.04, with z along the axis of Vzz. These counts move charge from anions to cations, so they compare only between sites with like neighbours, and to about 0.03 electron. A positive imbalance makes Vzz more positive, but uneven p orbitals, which aren't counted, often outweigh it.", "The gradient at Ir1, Ir2 and Ir3 is less sure than the known error says.", "At Y, Ga, Ge1 and Ge2, a coarser mesh of k-points may change the gradient by up to a quarter, or by 0.04 × 10²¹ V/m² where it is small."]}, "run_times": {"this_property": ["r²SCAN single point with electric field gradients (10 atoms, 2,250 k-points): 97 s on 4 vCPUs (Intel Xeon).", "r²SCAN single point with electric field gradients on a coarser k-mesh as a check (10 atoms, 1,024 k-points): 76 s on 4 vCPUs (Intel Xeon).", "r²SCAN single point (10 atoms, 486 k-points): 29 s on 4 vCPUs (AMD EPYC).", "Together these used 13 vCPU-minutes."]}}